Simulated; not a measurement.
{"formula": "Y2NiIn3", "space_group": "Pmm2", "property": "relaxed structure and formation energy", "method": {"name": "r²SCAN", "program": "dft", "known_error": "On alloys and other crystals with few anions or none in our tests, it missed measured formation enthalpies by 0.05 eV per atom and volumes by 1.5% on average. Its competing phases and elements may have used any of our builds. Put on one zero, their energies agreed within 0.13 meV per atom in nine of ten, but about one magnetic run in fifty ended in another state."}, "notes": ["A learned potential took the relaxation's first steps, and DFT finished it. No distortion of lower symmetry was looked for, except any that an order of spins or orbitals brings, so the crystal may be unstable against one.", "The hull is built from a list of measured and predicted phases of these elements, in the same method. Most of those were relaxed by a learned potential and then loosely by DFT, which in a few left the potential's cell as it was.", "In our tests the cohesive energies of 22 transition metals missed by 0.4 eV per atom on average, and a compound carries its elements' errors in proportion.", "The states at the Fermi level are averaged over about 0.1 eV.", "A label such as Y1 counts that element's sites, in the structure's order.", "The formation energy is relative to hcp Y (ferromagnetic in r²SCAN, unlike the real metal; the moments lower that metal by about 40 meV per Y atom), ferromagnetic fcc Ni and tetragonal In.", "Our list of phases has no other structure of this formula, so none was compared."], "values": {"formation_energy_eV_per_atom": -0.512, "energy_above_hull_meV_per_atom": 87, "cohesive_energy_eV_per_atom": 3.86, "band_gap_eV": 0.0, "states_at_fermi_level_per_eV_per_atom": 0.55, "unenhanced_sommerfeld_coefficient_mJ_per_K2_per_mol_of_atoms": 1.29, "density_g_per_cm3": 6.91, "volume_Å3_per_atom": 23.28, "magnetic_order": "none", "dimensions_of_bonding": 3, "is_polar": true, "nearest_neighbours_Å": {"Ni–In": 2.6, "In–In": 2.82, "Y–Ni": 2.97, "Y–In": 3.06}, "neighbours": {"Y1": "2 Ni at 2.97 Å, 10 In (4 at 3.20, 4 at 3.39 and 2 at 3.69 Å) and 2 Y at 3.67 Å", "Y2": "8 In (2 at 3.06, 4 at 3.24 and 2 at 3.40 Å), 4 Ni at 3.25 Å and 2 Y at 3.67 Å", "Ni": "3 In (1 at 2.60 and 2 at 2.61 Å) and 6 Y (2 at 2.97 and 4 at 3.25 Å)", "In1": "1 Ni at 2.60 Å, 2 In at 2.82 Å and 6 Y (4 at 3.24 and 2 at 3.69 Å) [2 more In at 3.67 Å]", "In2": "2 Ni at 2.61 Å, 1 In at 2.82 Å and 6 Y (2 at 3.06 and 4 at 3.20 Å)", "In3": "3 In at 2.82 Å and 6 Y (4 at 3.39 and 2 at 3.40 Å)"}, "shortest_distances_of_other_pairs_Å": {"Ni–Ni": 3.67}, "lowest_mixture_of_other_formulas": [{"formula": "Y3Ni2In4", "space_group": "P-6", "share_of_atoms": 0.5, "formation_energy_eV_per_atom": -0.593, "structure_is_by_analogy": true}, {"formula": "Y3NiIn5", "space_group": "P-62m", "share_of_atoms": 0.5, "formation_energy_eV_per_atom": -0.604, "structure_is_by_analogy": true}], "energy_above_that_mixture_meV_per_atom": 87}, "structure": {"cell": {"a": 3.668, "b": 4.683, "c": 8.131}, "sites": [["Y", "1a", 0, 0, 0], ["Y", "1b", 0, 0.5, 0.4473], ["Ni", "1c", 0.5, 0, 0.2872], ["In", "1c", 0.5, 0, 0.6067], ["In", "1d", 0.5, 0.5, 0.1464], ["In", "1d", 0.5, 0.5, 0.7994]], "relaxed_in": "r²SCAN", "before_relaxation": {"source": "a calculated one from the Alexandria database", "space_group": "Pmm2", "cell": {"a": 3.652, "b": 4.747, "c": 8.217}, "sites": [["Y", "1a", 0, 0, 0], ["Y", "1b", 0, 0.5, 0.4449], ["Ni", "1c", 0.5, 0, 0.284], ["In", "1c", 0.5, 0, 0.6035], ["In", "1d", 0.5, 0.5, 0.144], ["In", "1d", 0.5, 0.5, 0.7965]]}}, "notes_on_the_results": {"notes": ["No lower state came from starting with parallel or opposed spins. The first, coarse run had moments, which died in the relaxation."]}, "run_times": {"relaxation_and_ground_state": ["The learned potential PET-OMat, first guess at the structure, which DFT may not use (6 atoms): 9 s on 4 vCPUs (AMD EPYC).", "r²SCAN single point, 13 runs: from 11 s (6 atoms, 252 k-points, light settings) to 74 s (12 atoms, 140 k-points, spin-polarised, light settings) on 4 vCPUs (Intel Xeon), summing to 8.5 min.", "r²SCAN relaxation, 2 runs (6 atoms, 280 k-points, spin-polarised, 5 steps): 29 to 36 s each on 16 vCPUs (Intel Xeon).", "r²SCAN single point with band energies (6 atoms, 336 k-points, bands at 286 k-points): 6 s on 16 vCPUs (AMD EPYC).", "Together these used 54 vCPU-minutes."]}}